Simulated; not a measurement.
{"formula": "CoCr4Te8", "space_group": "P-3m1", "property": "magnetic moments under pressure", "method": {"name": "r²SCAN, from cells of slightly less and more volume with the shape and atoms relaxed, at 0 K", "program": "dft", "known_error": "In our tests of r²SCAN on three strongly magnetic metals, the net moment's fall with pressure was within 12% of the measured one in two of them, but three times too small in YFe₂, and in 29 crystals whose d ln m/d ln V was 1 or more, another meta-GGA found no magnetic order in half, and typically differed by a factor of two in the rest."}, "notes": ["The values leave out spin–orbit coupling.", "The remaining notes are on the crystal's structure and ground state.", "r²SCAN can give a metal moments that are too large, or that the real one lacks, and can choose the wrong order."], "values": {"log_moment_slope_with_log_volume": 0.52, "hydrostatic_bulk_modulus_GPa": 41.7}, "structure": {"cell": {"a": 7.936, "c": 5.998}, "sites": [["Co", "1a", 0, 0, 0], ["Cr", "1b", 0, 0, 0.5], ["Cr", "3e", 0.5, 0, 0], ["Te", "2d", "1/3", "2/3", 0.2487], ["Te", "6i", 0.162, 0.838, 0.7643]], "relaxed_in": "r²SCAN", "starting_structure": "a calculated one, made by putting other elements into a structure from the Materials Project or the Crystallography Open Database and relaxing it with the learned potential PET-OMat"}, "ground_state": {"method": "r²SCAN", "program": "dft", "energy_above_hull_meV_per_atom": 38, "magnetic_order": "ferromagnetic"}, "notes_on_the_results": {"notes": ["With 2% less and more volume (steps of 0.02 in ln V), and the shape and atoms relaxed, in the same magnetic order, the pressure changes by +0.88 and −0.78 GPa, which is a bulk modulus of 41.7 GPa. Each 1% of volume changes a by 0.21% and c by 0.58%.", "The integral of the spin density's size, which is 1.30 μB per atom, changes by −1.06% when squeezed and by +1.03% when stretched, so d ln m/d ln V is 0.52. The net moment changes by +0.001 and −0.004 μB per formula unit."]}, "run_times": {"this_property": ["r²SCAN relaxation in a fixed cell, 7 runs (13 atoms, 432 k-points, spin-polarised): from 24 s (1 step) to 74 s (4 steps) on 16 vCPUs, summing to 5.2 min."]}}